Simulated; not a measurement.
{"formula": "RbTlZrTe3", "space_group": "P2_1/m", "property": "electric field gradients and quadrupole couplings", "method": {"name": "r²SCAN+rVV10", "program": "dft", "known_error": "In our tests on 74 crystals, 83 quadrupole couplings of various elements lay typically 10% from the measured ones, and within 25% four times in five, though small ones can be far off."}, "notes": ["The gradients are for atoms at rest. Vzz is the tensor's principal value of largest size. A coupling is the size of eQVzz/h, for the isotope's tabulated quadrupole moment Q (Stone, IAEA, INDC(NDS)-0833, 2021). A site's number counts its element's sites in the structure's order.", "Spin–orbit coupling is left out, which can move the gradients at and beside Tl and Te. In our tests it moved some heavy elements' by next to nothing, and Bi's in Bi₂Se₃ by over half.", "We haven't compared a gradient at Tl with measurement, so the known error doesn't cover it."], "caution": "Some of these results are doubtful; see the notes after them.", "values": {"sites": {"Rb": {"Vzz_1e21_V_per_m2": 3.19, "asymmetry": 0.7, "Vzz_axis": "along b", "isotope": "87Rb", "quadrupole_coupling_size_MHz": 10.3, "highest_NQR_line_MHz": 5.56}, "Tl": {"Vzz_1e21_V_per_m2": -6.64, "asymmetry": 0.51}, "Zr": {"Vzz_1e21_V_per_m2": -2.43, "asymmetry": 0.02, "isotope": "91Zr", "quadrupole_coupling_size_MHz": 10.3, "highest_NQR_line_MHz": 3.1}, "Te1": {"Vzz_1e21_V_per_m2": 3.49, "asymmetry": 1.0}, "Te2": {"Vzz_1e21_V_per_m2": 4.2, "asymmetry": 0.21}, "Te3": {"Vzz_1e21_V_per_m2": 7.5, "asymmetry": 0.83}}}, "structure": {"cell": {"a": 8.525, "b": 4.239, "c": 11.697, "beta": 95.48}, "sites": [["Rb", "2e", 0.2481, 0.25, 0.4812], ["Tl", "2e", 0.9373, 0.25, 0.8587], ["Zr", "2e", 0.5944, 0.25, 0.1645], ["Te", "2e", 0.3068, 0.25, 0.988], ["Te", "2e", 0.5617, 0.25, 0.7148], ["Te", "2e", 0.885, 0.25, 0.297]], "relaxed_in": "r²SCAN+rVV10", "starting_structure": "a calculated one from the Open Quantum Materials Database"}, "ground_state": {"method": "r²SCAN+rVV10", "program": "dft", "energy_above_hull_meV_per_atom": 0, "magnetic_order": "none"}, "notes_on_the_results": {"notes": ["Where the asymmetry is near 1, Vzz's sign and axis say little.", "The remaining notes are on the crystal's structure and ground state.", "In r²SCAN+rVV10, a gap as narrow as this crystal's is often half the real one, or less."]}, "run_times": {"this_property": ["r²SCAN+rVV10 single point with electric field gradients (12 atoms, 100 k-points): 6 s on 16 vCPUs (AMD EPYC)."]}}